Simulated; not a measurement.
{"formula": "BaS", "space_group": "Fm-3m", "property": "the gap, split-off energies, and Rashba and valley splittings of an insulator", "method": {"name": "a study of the band edges with spin–orbit coupling, starting from the crystal as relaxed in r²SCAN+rVV10", "program": "dft", "settings": {"functional": "r2SCAN"}, "run_in": "r²SCAN with spin–orbit coupling", "as_run": ["The DFT code calculated the crystal again in r²SCAN with spin–orbit coupling, self-consistently and with no atom moved."], "in_general": "The DFT code finds the band edges self-consistently with spin–orbit coupling, on the ground state's structure. A Rashba or other linear coefficient is half the slope at which the spins' branches part, from where time reversal joins them. In r²SCAN, split-off energies lie typically 5% under the measurements in Carrier and Wei (arXiv:cond-mat/0403409). One giant Rashba splitting matches Sakano's photoemission (arXiv:1205.3005). The gaps are too narrow. The DFT code gives the levels and spins. Our own scripts take their differences and slopes, and take the crystal field out of a split-off energy by Hopfield's model."}, "notes": ["The DFT code calculated the crystal again in r²SCAN with spin–orbit coupling, self-consistently and with no atom moved.", "The crystal has an inversion, which with time reversal keeps every level twofold, so no band's spins are split."], "values": {"band_gap_with_spin–orbit_coupling_in_r²SCAN_in_eV": 2.51, "split-off_energy_of_the_valence_edge_in_r²SCAN_in_eV": 0.134, "spin_splitting_at_the_valence_edge_in_r²SCAN_in_meV": 0, "linear_coefficient_of_the_valence_edge's_spin_splitting_in_r²SCAN_in_eV_Å": 0, "share_of_Rashba's_pattern_in_the_valence_edge's_spins_in_r²SCAN_in_%": 0, "share_of_the_valence_edge's_spins_on_one_axis_in_r²SCAN_in_%": null, "overall_share_of_the_valence_edge's_spins_on_one_axis_in_r²SCAN_in_%": null, "split-off_energy_of_the_conduction_edge_in_r²SCAN_in_eV": null, "spin_splitting_at_the_conduction_edge_in_r²SCAN_in_meV": 0, "linear_coefficient_of_the_conduction_edge's_spin_splitting_in_r²SCAN_in_eV_Å": 0, "share_of_Rashba's_pattern_in_the_conduction_edge's_spins_in_r²SCAN_in_%": 0, "share_of_the_conduction_edge's_spins_on_one_axis_in_r²SCAN_in_%": null, "overall_share_of_the_conduction_edge's_spins_on_one_axis_in_r²SCAN_in_%": null, "valley_splitting_of_the_valence_edge_in_r²SCAN_in_meV": 0}, "structure": {"cell": {"a": 6.392}, "sites": [["Ba", "4a", 0, 0, 0], ["S", "4b", 0.5, 0.5, 0.5]], "relaxed_in": "r²SCAN+rVV10", "starting_structure": "a measured one from the Crystallography Open Database"}, "notes_on_the_results": {"notes": ["Band gap with the coupling: 2.51 eV, indirect, from Γ to X, against 2.56 eV without it. At the conduction edge's k-point the direct gap is only 71 meV wider.", "Without the coupling, the valence edge at Γ is a threefold level. With it, the edge there is fourfold, counting spins, and a twofold level lies 134 meV lower, which is the split-off energy.", "Without the coupling, the conduction edge isn't a threefold level that lies clear of the other bands, so it gets no split-off energy."]}, "run_times": {"this_calculation": ["r²SCAN single point, 2 runs (2 atoms): 1 s (5×5×5 k-mesh) and 1 s (8×8×8 k-mesh) on 4 vCPUs (Intel Xeon).", "r²SCAN single point with band energies, 3 runs (2 atoms, 5×5×5 k-mesh): from 1 s (bands at 6 k-points) to 3 s (bands at 47 k-points) on 4 vCPUs (Intel Xeon), summing to 6 s.", "r²SCAN+SOC single point with band energies (2 atoms, 5×5×5 k-mesh, with a search for the band edges over many further k-points): 8 s on 4 vCPUs (Intel Xeon).", "Together these used 64 vCPU-seconds."]}}